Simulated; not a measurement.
{"formula": "BaAu2Te2", "space_group": "Pnma", "property": "spin–orbit splittings at the band edges", "method": {"name": "r²SCAN with spin–orbit coupling", "program": "dft", "known_error": "In our tests on 11 semiconductors with no atom heavier than tellurium, r²SCAN's split-off energies were typically 5% under the measured ones (in Carrier and Wei, arXiv:cond-mat/0403409), while its gaps are usually too narrow, and its spin splittings have had only one test against measurement (Sakano et al., arXiv:1205.3005)."}, "notes": ["The bands, and so the gap, were made self-consistent with spin–orbit coupling, with no atom moved.", "The crystal has an inversion, which with time reversal keeps every level twofold, so no band's spins are split.", "The remaining notes are on the crystal's structure and ground state.", "Without spin–orbit coupling, a narrow gap in r²SCAN+rVV10 of a compound of Sb, Te, Hg or Tl can be too wide as well as too narrow.", "With spin–orbit coupling a gap in r²SCAN+rVV10 is usually too narrow, so it needn't be nearer the real one than the gap without."], "caution": "The crystal's structure or ground state is in some doubt; see the notes after the results.", "structure": {"cell": {"a": 10.638, "b": 4.634, "c": 11.696}, "sites": [["Ba", "4c", 0.2307, 0.25, 0.1831], ["Au", "4c", 0.4025, 0.25, 0.8722], ["Au", "4c", 0.4201, 0.25, 0.4817], ["Te", "4c", 0.0493, 0.25, 0.8152], ["Te", "4c", 0.1647, 0.25, 0.4793]], "relaxed_in": "r²SCAN+rVV10", "starting_structure": "a guess, made by putting other elements into another crystal's structure, and relaxing or resizing it with learned potentials"}, "values": {"r²SCAN_gap_without_the_coupling_eV": 0.5, "r²SCAN_gap_with_the_coupling_eV": 0.38, "valence_top_at": "Γ", "conduction_bottom_at": "Γ", "valence_spin_splitting_meV": 0, "valence_spin_splitting_coefficient_α_eV_Å": 0, "conduction_spin_splitting_meV": 0, "conduction_spin_splitting_coefficient_α_eV_Å": 0}, "ground_state": {"method": "r²SCAN+rVV10", "program": "dft", "energy_above_hull_meV_per_atom": 52, "magnetic_order": "none"}, "notes_on_the_results": {"notes": ["Without the coupling, neither edge is a threefold level that lies clear of the other bands, so no split-off energy is given.", "The remaining notes are on the crystal's structure and ground state.", "The ground state's band edges weren't searched for again with spin–orbit coupling, so its gap with that may be too wide."]}, "run_times": {"this_property": ["r²SCAN single point, 2 runs (20 atoms): 24 s (20 k-points) and 46 s (72 k-points) on 4 vCPUs (Intel Xeon).", "r²SCAN single point with band energies (20 atoms, 40 k-points, bands at 77 k-points): 18 s on 16 vCPUs (AMD EPYC).", "r²SCAN single point with band energies (20 atoms, 40 k-points, bands at 4 k-points): 34 s on 4 vCPUs (Intel Xeon).", "r²SCAN+SOC single point with band energies (20 atoms, 36 k-points, with a search for the band edges over many further k-points): 27 s on 16 vCPUs (AMD EPYC).", "Together these used 19 vCPU-minutes."]}}